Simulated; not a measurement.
{"material": "amorphous SiO₂/largely crystalline HfO₂ with an oxide layer of 75% Lu and 25% Ga", "family": "dipole layers between amorphous silica and largely crystalline hafnia", "design": {"dopant": "Ga", "codopant": "Lu", "share": 75}, "added_cations_1e14_per_cm2": {"Ga": 1.81, "Lu": 5.44}, "method": "Learned potentials made this structure. NEP89 quenched the two films, and PET-MAD relaxed them, and then, with every mass set to 25 u, melted the middle of the stack at 5000 K, held it at 3200 K for 4.5 ps, cooled it to 1400 K in 9 ps and then to 100 K, and relaxed it. r²SCAN at 500 eV (PAW, Γ point, dipole correction) then relaxed it for up to 12 steps, towards 0.12 eV/Å. Atoms tagged 0 stayed where the potentials put them, and those tagged 2 moved as one body. The undoped stacks' and crystalline oxides' values were calculated beforehand in the DFT code, with the same PAW files. A threshold shift is the vacuum step of a blank, which is the same stack with a layer of HfO₂, less this stack's.", "check_against_measurements": "This method missed its check: for six elements, differences between mean shifts were 0.32 V off, where 0.25 was allowed and predicting no change gives 0.44. That supports a large change's direction, and not its size. The other quantities are unchecked. No measured shift was compared for Ga. No measured shift was compared for Lu.", "limits": "There is no silicon channel, gate metal or fixed charge, and the layer was put at the interface by hand. The potentials have no explicit long-range electrostatics. PET-MAD's energies favour large dipoles more than r²SCAN's do, so it probably exaggerates differences between layers. The slab's free faces can set its gap. The melt's height is fixed by an assumed volume for each oxide, which the added thickness mostly repeats.", "note": "This is one small glass. Its step scatters from glass to glass by 0.6 to 1.2 V, depending on the layer, so only the mean of many is a prediction. A state's shares are as the DFT code divides it among the atoms, and another division would give other shares.", "zero_of_the_shifts": "The blank only adds HfO₂ to HfO₂, which should shift nothing, yet its vacuum step lies 0.26 ± 0.05 V from that of the stack with no layer, for an unknown cause. So the zero of these shifts is unsure by about that much, and those from the blank were mostly more negative than the measured ones. This layer's mean shift is negative from the blank and positive from the stack with no layer, so the calculation doesn't show which way it moves a threshold.", "threshold_shift_of_all_cells_V": {"mean": -0.138, "standard_error": 0.07, "cells": 128, "mean_from_the_stack_with_no_layer": 0.127}, "r2SCAN": {"vacuum_step_hafnia_less_silica_eV": -1.943, "slab_gap_eV": 3.905, "highest_filled_state_shares": {"O": 0.93, "Si": 0.04, "Hf": 0.0, "Lu": 0.03, "Ga": 0.0}, "lowest_empty_state_shares": {"O": 0.48, "Si": 0.02, "Hf": 0.35, "Lu": 0.14, "Ga": 0.01}, "threshold_shift_V": 0.554, "largest_force_left_eV_per_angstrom": 0.044, "dopants": {"Ga": {"effective_coordination_number": 4.41, "oxygen_bond_angstrom": 1.897, "share_of_its_oxygens_on_Si": 0.2, "share_of_its_oxygens_on_Hf": 0.8}, "Lu": {"effective_coordination_number": 4.91, "oxygen_bond_angstrom": 2.18, "share_of_its_oxygens_on_Si": 0.5, "share_of_its_oxygens_on_Hf": 0.62}}, "Si_O_Si_bridges": 41, "oxygens_on_one_Si": 14, "O_O_bonds": 0}, "structure_from_the_learned_potentials": {"cell_angstrom": [10.5, 10.5, 29.0], "elements": "O O O Si O O Si Si O O O O O O Si O O Si Si O O O Si O O Si Si Si Si O O O Si Si O O O O O O O O O Si O Si O O O O O O Si Si Si O Si O Si O Si O O Si O Si Si O O O O O O O Hf O O O Hf O O O Hf O O O O Hf Hf Hf O Hf Hf Hf O Hf Hf O Hf O Hf Hf O O O Hf Hf O O O O O Hf O O O Hf O O O Hf Hf O Hf O Hf Hf O O O O O O O O O Hf O O O O O O O O O Lu O O Ga O O Lu Lu O O Ga O Lu Lu Lu O O O", "tags": "00101011101100111000011000001111010101111000110011001100011111110000110021212221121112122211212111211121221221111212221222212111111222112222121211111111111111111111", "positions_angstrom": [[1.993, 1.491, 8.923], [4.124, 2.274, 7.526], [6.736, 7.022, 16.407], [9.264, 4.665, 6.002], [8.156, 0.832, 10.478], [5.684, 2.677, 5.495], [4.651, 9.706, 9.58], [2.68, 3.271, 11.444], [8.382, 8.907, 14.95], [8.797, 4.752, 7.557], [8.733, 8.92, 10.012], [0.659, 5.854, 9.882], [2.145, 7.383, 7.987], [10.11, 0.345, 8.679], [6.757, 5.568, 10.585], [9.25, 3.563, 13.269], [3.285, 3.436, 9.926], [0.971, 0.713, 7.916], [4.201, 2.12, 5.921], [4.209, 0.537, 5.558], [8.827, 8.846, 6.012], [4.19, 0.649, 13.134], [8.685, 10.392, 9.29], [0.707, 1.694, 6.633], [6.186, 9.282, 5.991], [2.077, 8.446, 6.754], [9.853, 7.606, 6.322], [4.667, 9.713, 6.379], [3.26, 0.511, 11.85], [7.898, 4.959, 11.622], [5.172, 5.559, 13.749], [6.772, 4.898, 9.123], [0.854, 7.152, 8.951], [5.182, 4.402, 12.642], [7.365, 2.613, 7.626], [3.775, 3.636, 12.562], [4.688, 10.034, 7.968], [3.706, 8.438, 10.052], [2.143, 6.914, 11.788], [1.049, 8.391, 10.021], [1.986, 0.254, 15.468], [10.065, 7.369, 7.948], [2.804, 2.816, 5.348], [7.881, 3.848, 8.543], [2.212, 1.751, 11.733], [7.22, 9.378, 13.87], [1.689, 9.894, 7.358], [1.978, 3.761, 7.625], [10.184, 5.989, 12.474], [8.076, 5.86, 14.163], [3.549, 8.567, 6.078], [7.71, 10.076, 8.015], [1.669, 9.306, 16.196], [0.985, 5.783, 11.486], [2.926, 2.761, 8.493], [8.186, 3.61, 5.329], [1.425, 3.113, 6.239], [6.113, 9.441, 10.179], [8.862, 5.135, 12.933], [4.068, 0.468, 10.426], [7.367, 8.66, 10.822], [5.356, 5.113, 11.202], [6.308, 3.21, 12.895], [2.358, 8.339, 10.978], [9.304, 6.249, 5.585], [7.235, 2.443, 6.003], [7.643, 9.903, 6.404], [7.726, 0.898, 5.713], [8.686, 3.314, 9.796], [1.438, 4.262, 11.722], [0.268, 4.088, 5.669], [0.856, 7.983, 5.77], [8.384, 4.671, 23.618], [9.527, 8.218, 20.064], [1.84, 2.919, 23.242], [1.421, 2.657, 17.595], [8.382, 1.172, 23.614], [0.369, 9.92, 21.857], [9.755, 8.169, 22.144], [4.292, 1.183, 19.932], [1.781, 8.258, 19.819], [0.367, 2.921, 21.855], [5.611, 8.043, 18.081], [1.713, 1.12, 19.618], [9.123, 4.718, 19.926], [3.092, 9.926, 21.659], [4.318, 8.092, 19.933], [1.841, 9.92, 23.245], [1.841, 6.418, 23.238], [7.092, 6.419, 23.246], [1.704, 4.54, 19.605], [2.826, 2.879, 19.521], [4.507, 8.171, 22.141], [2.991, 9.916, 19.55], [3.135, 8.172, 23.611], [8.242, 0.049, 16.261], [8.154, 6.585, 19.623], [1.53, 9.862, 17.808], [7.088, 2.919, 23.243], [5.886, 4.232, 16.055], [0.092, 1.176, 18.265], [8.112, 2.714, 19.604], [0.692, 1.17, 23.671], [3.979, 2.83, 17.768], [3.135, 4.669, 23.609], [9.755, 1.17, 22.143], [2.72, 2.036, 16.153], [5.944, 8.173, 23.671], [5.617, 2.918, 21.853], [2.937, 8.442, 15.808], [9.421, 2.847, 18.15], [7.089, 0.831, 19.441], [5.626, 1.046, 18.052], [3.093, 6.421, 21.655], [6.52, 5.942, 18.825], [5.619, 6.421, 21.856], [4.502, 1.169, 22.143], [0.694, 4.672, 23.668], [7.06, 8.371, 19.446], [8.343, 9.92, 21.66], [7.09, 9.92, 23.243], [9.753, 4.67, 22.144], [8.385, 8.17, 23.616], [5.27, 4.611, 18.011], [0.694, 8.167, 23.669], [2.866, 6.402, 19.474], [0.292, 8.184, 18.427], [9.524, 1.14, 20.047], [9.286, 9.942, 18.07], [4.339, 9.843, 18.06], [6.375, 3.121, 18.785], [8.341, 6.42, 21.66], [0.369, 6.419, 21.849], [5.943, 4.67, 23.668], [5.806, 8.742, 14.206], [1.361, 6.533, 18.086], [4.506, 4.669, 22.139], [5.941, 1.169, 23.669], [3.088, 2.915, 21.656], [3.134, 1.171, 23.619], [4.21, 4.608, 19.905], [8.339, 2.923, 21.659], [4.593, 1.174, 15.869], [5.621, 9.921, 21.85], [0.274, 8.439, 16.223], [7.65, 9.037, 12.364], [8.076, 2.554, 11.575], [7.115, 1.678, 16.658], [9.288, 6.739, 17.966], [6.273, 5.834, 15.116], [7.299, 0.51, 14.265], [10.032, 4.945, 16.046], [0.088, 4.753, 18.137], [10.351, 3.134, 15.124], [6.984, 7.12, 10.626], [9.921, 1.215, 16.169], [8.203, 9.86, 19.715], [6.584, 9.747, 17.212], [6.102, 2.283, 14.89], [9.049, 6.953, 15.829], [4.15, 9.81, 14.755], [1.905, 3.134, 14.871], [4.173, 6.41, 17.881], [2.429, 9.584, 12.022]]}, "structure_after_r2SCAN": {"cell_angstrom": [10.5, 10.5, 29.0], "elements": "O O O Si O O Si Si O O O O O O Si O O Si Si O O O Si O O Si Si Si Si O O O Si Si O O O O O O O O O Si O Si O O O O O O Si Si Si O Si O Si O Si O O Si O Si Si O O O O O O O Hf O O O Hf O O O Hf O O O O Hf Hf Hf O Hf Hf Hf O Hf Hf O Hf O Hf Hf O O O Hf Hf O O O O O Hf O O O Hf O O O Hf Hf O Hf O Hf Hf O O O O O O O O O Hf O O O O O O O O O Lu O O Ga O O Lu Lu O O Ga O Lu Lu Lu O O O", "tags": "00101011101100111000011000001111010101111000110011001100011111110000110021212221121112122211212111211121221221111212221222212111111222112222121211111111111111111111", "positions_angstrom": [[1.993, 1.491, 8.923], [4.124, 2.274, 7.526], [6.932, 6.762, 16.385], [9.264, 4.665, 6.002], [8.174, 0.723, 10.487], [5.684, 2.677, 5.495], [4.688, 9.666, 9.566], [2.73, 3.194, 11.438], [8.56, 8.642, 14.864], [8.797, 4.752, 7.557], [8.766, 8.835, 9.92], [0.675, 5.835, 9.864], [2.145, 7.383, 7.987], [10.11, 0.345, 8.679], [6.757, 5.495, 10.592], [9.334, 3.425, 13.167], [3.337, 3.393, 9.93], [0.971, 0.713, 7.916], [4.201, 2.12, 5.921], [4.209, 0.537, 5.558], [8.827, 8.846, 6.012], [4.31, 0.569, 13.115], [8.708, 10.332, 9.268], [0.707, 1.694, 6.633], [6.186, 9.282, 5.991], [2.077, 8.446, 6.754], [9.853, 7.606, 6.322], [4.667, 9.713, 6.379], [3.338, 0.45, 11.85], [7.937, 4.902, 11.591], [5.205, 5.407, 13.822], [6.73, 4.819, 9.136], [0.854, 7.152, 8.951], [5.22, 4.291, 12.677], [7.365, 2.613, 7.626], [3.819, 3.526, 12.568], [4.688, 10.034, 7.968], [3.735, 8.4, 10.023], [2.195, 6.85, 11.755], [1.075, 8.371, 10.043], [2.133, -0.03, 15.419], [10.065, 7.369, 7.948], [2.804, 2.816, 5.348], [7.881, 3.848, 8.543], [2.264, 1.67, 11.743], [7.403, 9.146, 13.799], [1.689, 9.894, 7.358], [1.978, 3.761, 7.625], [10.246, 5.896, 12.457], [8.165, 5.66, 14.132], [3.549, 8.567, 6.078], [7.71, 10.076, 8.015], [1.839, 8.994, 16.097], [1.043, 5.72, 11.452], [2.926, 2.761, 8.493], [8.186, 3.61, 5.329], [1.425, 3.113, 6.239], [6.146, 9.379, 10.173], [8.942, 5.002, 12.868], [4.127, 0.429, 10.423], [7.412, 8.56, 10.743], [5.382, 5.054, 11.264], [6.36, 3.106, 12.893], [2.407, 8.288, 10.968], [9.304, 6.249, 5.585], [7.235, 2.443, 6.003], [7.643, 9.903, 6.404], [7.726, 0.898, 5.713], [8.712, 3.269, 9.764], [1.494, 4.198, 11.685], [0.268, 4.088, 5.669], [0.856, 7.983, 5.77], [8.607, 4.313, 23.526], [9.757, 7.863, 19.974], [2.063, 2.561, 23.15], [1.638, 2.34, 17.549], [8.604, 0.814, 23.522], [0.591, 9.562, 21.765], [9.978, 7.811, 22.052], [4.509, 0.841, 19.831], [1.998, 7.912, 19.736], [0.589, 2.563, 21.763], [5.836, 7.728, 18.008], [1.931, 0.765, 19.526], [9.356, 4.368, 19.837], [3.314, 9.568, 21.567], [4.535, 7.747, 19.855], [2.063, 9.562, 23.152], [2.064, 6.06, 23.146], [7.314, 6.061, 23.154], [1.917, 4.2, 19.532], [3.034, 2.539, 19.432], [4.729, 7.813, 22.049], [3.203, 9.568, 19.456], [3.358, 7.814, 23.518], [8.433, -0.233, 16.188], [8.374, 6.231, 19.534], [1.74, 9.498, 17.722], [7.31, 2.561, 23.151], [6.098, 3.943, 15.984], [0.303, 0.838, 18.174], [8.326, 2.372, 19.518], [0.914, 0.812, 23.578], [4.178, 2.535, 17.678], [3.358, 4.311, 23.517], [9.977, 0.812, 22.051], [2.885, 1.753, 16.064], [6.166, 7.815, 23.579], [5.839, 2.56, 21.761], [3.09, 8.139, 15.642], [9.623, 2.496, 18.057], [7.311, 0.497, 19.359], [5.832, 0.714, 17.974], [3.316, 6.063, 21.563], [6.736, 5.591, 18.772], [5.842, 6.063, 21.764], [4.725, 0.811, 22.051], [0.916, 4.314, 23.576], [7.292, 8.028, 19.368], [8.565, 9.562, 21.568], [7.312, 9.562, 23.151], [9.975, 4.312, 22.051], [8.608, 7.812, 23.524], [5.486, 4.272, 17.94], [0.916, 7.809, 23.577], [3.089, 6.054, 19.384], [0.518, 7.827, 18.345], [9.748, 0.798, 19.956], [9.494, 9.618, 17.983], [4.542, 9.491, 17.965], [6.587, 2.781, 18.712], [8.564, 6.062, 21.568], [0.592, 6.061, 21.757], [6.165, 4.312, 23.576], [5.98, 8.529, 14.146], [1.587, 6.183, 17.995], [4.728, 4.311, 22.047], [6.163, 0.811, 23.577], [3.31, 2.557, 21.564], [3.356, 0.813, 23.527], [4.425, 4.263, 19.827], [8.561, 2.565, 21.567], [4.761, 0.862, 15.81], [5.844, 9.563, 21.758], [0.45, 8.118, 16.138], [7.791, 8.835, 12.285], [8.092, 2.466, 11.518], [7.3, 1.389, 16.572], [9.507, 6.388, 17.882], [6.42, 5.586, 15.102], [7.497, 0.272, 14.185], [10.192, 4.632, 15.943], [0.3, 4.398, 18.041], [10.468, 2.839, 14.982], [6.978, 7.042, 10.53], [10.114, 0.915, 16.078], [8.418, 9.522, 19.62], [6.811, 9.455, 17.169], [6.247, 1.996, 14.814], [9.238, 6.665, 15.762], [4.273, 9.552, 14.607], [2.028, 2.829, 14.793], [4.392, 6.074, 17.802], [2.528, 9.509, 12.042]]}, "run_times": ["melt and quench of 2 cells with the learned potential PET-MAD, 64 runs (164 atoms): 2,304 to 6,166 s each on 4 vCPUs (AMD EPYC, Intel Xeon).", "r²SCAN relaxation, 128 runs (164 atoms): 111 to 1,505 s each on 16 vCPUs (AMD EPYC, Intel Xeon).", "HSE06 single point, 4 runs (164 atoms): 470 to 1,416 s each on 16 vCPUs (AMD EPYC, Intel Xeon)."]}